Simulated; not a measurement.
{"formula": "Rh6IrZn", "space_group": "C2/m", "property": "relaxed structure and formation energy", "method": {"name": "r²SCAN", "program": "dft", "known_error": "On alloys and other crystals with few anions or none in our tests, it missed measured formation enthalpies by 0.05 eV per atom and volumes by 1.5% on average. Its competing phases and elements may have used any of our builds. Put on one zero, their energies agreed within 0.13 meV per atom in nine of ten, but about one magnetic run in fifty ended in another state."}, "notes": ["A learned potential took the relaxation's first steps, and DFT finished it. No distortion of lower symmetry was looked for, except any that an order of spins or orbitals brings, so the crystal may be unstable against one.", "The values with spin–orbit coupling rest on a further run, with no atom moved. All the others leave it out.", "The hull is built from a list of measured and predicted phases of these elements, in the same method. Most of those were relaxed by a learned potential and then loosely by DFT, which in a few left the potential's cell as it was.", "In our tests the cohesive energies of 22 transition metals missed by 0.4 eV per atom on average, and a compound carries its elements' errors in proportion.", "The states at the Fermi level are averaged over about 0.1 eV.", "A label such as Rh1 counts that element's sites, in the structure's order.", "The formation energy is relative to fcc Rh, fcc Ir and hcp Zn.", "Our list of phases has no other structure of this formula, so none was compared."], "values": {"formation_energy_eV_per_atom": -0.098, "energy_above_hull_meV_per_atom": 22, "cohesive_energy_eV_per_atom": 5.25, "band_gap_eV": 0.0, "states_at_fermi_level_per_eV_per_atom": 0.99, "unenhanced_sommerfeld_coefficient_mJ_per_K2_per_mol_of_atoms": 2.33, "density_g_per_cm3": 13.22, "volume_Å3_per_atom": 13.73, "magnetic_order": "none", "formation_energy_with_spin_orbit_eV_per_atom": -0.104, "band_gap_with_spin_orbit_eV": 0.0, "states_at_fermi_level_with_spin_orbit_per_eV_per_atom": 1.01, "dimensions_of_bonding": 3, "is_polar": false, "nearest_neighbours_Å": {"Rh–Zn": 2.65, "Rh–Ir": 2.67, "Rh–Rh": 2.67}, "neighbours": {"Rh1": "1 Zn at 2.65 Å, 8 Rh at 2.67 to 2.71 Å and 3 Ir (1 at 2.68 and 2 at 2.70 Å) [cuboctahedron]", "Rh2": "3 Zn (2 at 2.68 and 1 at 2.69 Å), 8 Rh at 2.68 to 2.73 Å and 1 Ir at 2.70 Å [cuboctahedron]", "Rh3": "8 Rh at 2.67 to 2.73 Å, 2 Ir at 2.67 Å and 2 Zn at 2.73 Å [cuboctahedron]", "Ir": "12 Rh (4 at 2.67, 2 at 2.68 and 6 at 2.70 Å) [cuboctahedron]", "Zn": "12 Rh at 2.65 to 2.73 Å [cuboctahedron]"}, "shortest_distances_of_other_pairs_Å": {"Ir–Ir": 3.81, "Zn–Zn": 3.81, "Ir–Zn": 3.82}, "lowest_mixture_of_other_formulas": [{"formula": "Rh4Ir", "space_group": "I4/m", "share_of_atoms": 0.625, "formation_energy_eV_per_atom": -0.018, "structure_is_from": "Alexandria"}, {"formula": "RhZn", "space_group": "Pm-3m", "share_of_atoms": 0.25, "formation_energy_eV_per_atom": -0.436, "structure_is_from": "the Materials Project"}, {"formula": "Rh", "share_of_atoms": 0.125}], "energy_above_that_mixture_meV_per_atom": 22}, "structure": {"cell": {"a": 8.472, "b": 3.808, "c": 7.641, "beta": 116.95}, "sites": [["Rh", "4i", 0.246, 0, 0.8716], ["Rh", "4i", 0.2512, 0, 0.3771], ["Rh", "4i", 0.4983, 0, 0.7545], ["Ir", "2a", 0, 0, 0], ["Zn", "2c", 0, 0, 0.5]], "relaxed_in": "r²SCAN", "before_relaxation": {"source": "a calculated one from the Alexandria database", "space_group": "C2/m", "cell": {"a": 8.559, "b": 3.845, "c": 7.725, "beta": 116.91}, "sites": [["Rh", "4i", 0.246, 0, 0.8721], ["Rh", "4i", 0.2515, 0, 0.377], ["Rh", "4i", 0.4985, 0, 0.7551], ["Ir", "2a", 0, 0, 0], ["Zn", "2c", 0, 0, 0.5]]}}, "notes_on_the_results": {"notes": ["No lower state came from starting with parallel or opposed spins."]}, "run_times": {"relaxation_and_ground_state": ["The learned potential PET-MAD, first guess at the structure, which DFT may not use (8 atoms): 11 s on 4 vCPUs (Intel Xeon).", "r²SCAN single point, 20 runs (8 atoms): from 12 s (324 k-points, light settings) to 58 s (324 k-points, spin-polarised, light settings) on 4 vCPUs (Intel Xeon), summing to 11 min.", "r²SCAN single point (8 atoms, 882 k-points): 20 s on 16 vCPUs (Intel Xeon).", "r²SCAN relaxation (8 atoms, 400 k-points, 6 steps): 14 s on 16 vCPUs (Intel Xeon).", "r²SCAN single point with band energies (8 atoms, 400 k-points, bands at 546 k-points): 19 s on 16 vCPUs (Intel Xeon).", "r²SCAN single point with density of states (8 atoms, 192 k-points, 1,536-point k-mesh for the density of states): 5 s on 16 vCPUs (AMD EPYC).", "r²SCAN+SOC single point with density of states (8 atoms, 192 k-points, 1,536-point k-mesh for the density of states): 40 s on 16 vCPUs (Intel Xeon).", "Together these used 69 vCPU-minutes."]}}